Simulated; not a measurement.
{"formula": "C12H8CuI2N2O4", "space_group": "P2_1/c", "property": "Bader charges", "method": {"name": "r²SCAN+rVV10, with Bader's analysis of the density", "program": "our DFT code", "known_error": "In our tests on over 100 crystals, our DFT code's and VASP's mean charges of an element differed by 0.01 e in the median, and by about 0.3 e at most, in perchlorates, where our DFT code's match a calculation with all the electrons."}, "notes": ["Sites are numbered by element in the order of the structure's list, and are given only where an element's atoms differ by 0.05 e or more.", "A Bader charge is not an oxidation state: in a salt it's usually smaller, and in an alloy it also counts how the atoms share the space.", "Our own script averages the atoms' charges, and gives any maximum of the density on a bond between two like atoms of a non-metal or metalloid to those atoms.", "The values leave out spin–orbit coupling.", "The remaining notes are on the crystal's structure and ground state.", "r²SCAN binds monovalent Cu in oxides too weakly against divalent Cu and the metal, by about 0.1 eV for each Cu atom in our test against measurement. So it makes Cu₂O unstable against CuO and Cu, though the real one is stable. r²SCAN binds monovalent Cu in halides too weakly against divalent Cu and the metal, by 0.3 to 0.5 eV for each Cu atom in our tests against measurement. So it makes the real CuCl, CuBr and CuI unstable, and halides with less Cu too stable.", "Without a U, the gap in r²SCAN+rVV10 of a compound with moments on an open d shell can be several times too narrow.", "r²SCAN+rVV10 can choose the wrong magnetic order, or give one to a crystal that really has none."], "caution": "The crystal's structure or ground state is in some doubt; see the notes after the results.", "values": {"mean_charges_e": {"N": -1.32, "H": 0.11, "Cu": 1.16, "C": 0.46, "O": -1.22, "I": 0.0}, "charges_of_unlike_sites_e": {"C1": -0.01, "C2": 1.72, "C3": 0.01, "C4": 0.52, "C5": 0.52, "C6": -0.01}, "mean_basin_volumes_Å3": {"N": 12.7, "H": 5.9, "Cu": 11.5, "C": 10.0, "O": 16.5, "I": 48.9}}, "structure": {"cell": {"a": 5.562, "b": 12.616, "c": 11.995, "beta": 115.76}, "sites": [["N", "4e", 0.0526, 0.0949, 0.8828], ["H", "4e", 0.3171, 0.7309, 0.8753], ["H", "4e", 0.3458, 0.5863, 0.7399], ["H", "4e", 0.4567, 0.1111, 0.9956], ["H", "4e", 0.5202, 0.2533, 0.8674], ["Cu", "2a", 0, 0, 0], ["C", "4e", 0.1046, 0.246, 0.2364], ["C", "4e", 0.1281, 0.1552, 0.1612], ["C", "4e", 0.1412, 0.7056, 0.7949], ["C", "4e", 0.1589, 0.6261, 0.7196], ["C", "4e", 0.2916, 0.1389, 0.9119], ["C", "4e", 0.3252, 0.2184, 0.8405], ["O", "4e", 0.0901, 0.6249, 0.4276], ["O", "4e", 0.3484, 0.113, 0.186], ["I", "4e", 0.2013, 0.5439, 0.1007]], "relaxed_in": "r²SCAN+rVV10", "starting_structure": "a measured one from the Crystallography Open Database"}, "ground_state": {"method": "r²SCAN+rVV10", "program": "our DFT code", "energy_above_hull_meV_per_atom": 254, "magnetic_order": "antiferromagnetic", "kind_of_order_is_decided_in_this_method": false}, "notes_on_the_results": {"notes": ["The basins leave out 3% of the cell, where the density is under 0.001 electrons per bohr³.", "The remaining notes are on the crystal's structure and ground state.", "The magnetic order is undecided, since the lowest states are too close to rank with confidence."]}, "run_times": {"this_property": ["Our DFT code, r²SCAN+rVV10 single point with Bader charges (58 atoms, 63 k-points, spin-polarised): 2.8 min on 16 vCPUs (AMD EPYC)."]}}